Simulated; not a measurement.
{"formula": "NiPt2", "space_group": "I4/mmm", "property": "magnetic moments under pressure", "method": {"name": "r²SCAN, from cells of slightly less and more volume with the shape and atoms relaxed, at 0 K", "program": "dft", "known_error": "In our tests of r²SCAN on three strongly magnetic metals, the net moment's fall with pressure was within 12% of the measured one in two of them, but three times too small in YFe₂, and in 29 crystals whose d ln m/d ln V was 1 or more, another meta-GGA found no magnetic order in half, and typically differed by a factor of two in the rest."}, "notes": ["The values leave out spin–orbit coupling.", "The remaining notes are on the crystal's structure and ground state.", "r²SCAN can give a metal moments that are too large, or that the real one lacks, and can choose the wrong order."], "values": {"log_moment_slope_with_log_volume": 0.63, "hydrostatic_bulk_modulus_GPa": 245}, "structure": {"cell": {"a": 2.738, "c": 11.101}, "sites": [["Ni", "2a", 0, 0, 0], ["Pt", "4e", 0, 0, 0.3438]], "relaxed_in": "r²SCAN", "starting_structure": "a calculated one from the Alexandria database"}, "ground_state": {"method": "r²SCAN", "program": "dft", "energy_above_hull_meV_per_atom": 0, "magnetic_order": "ferromagnetic"}, "notes_on_the_results": {"notes": ["With 2% less and more volume (steps of 0.02 in ln V), and the shape and atoms relaxed, in the same magnetic order, the pressure changes by +5.16 and −4.65 GPa, which is a bulk modulus of 245 GPa. Each 1% of volume changes a by 0.29% and c by 0.42%.", "The integral of the spin density's size, which is 0.64 μB per atom, changes by −1.33% when squeezed and by +1.20% when stretched, so d ln m/d ln V is 0.63. The net moment changes by −0.019 and +0.016 μB per formula unit."]}, "run_times": {"this_property": ["r²SCAN relaxation in a fixed cell, 7 runs (3 atoms, 5,400 k-points, spin-polarised): from 11 s (1 step) to 31 s (3 steps) on 16 vCPUs, summing to 1.9 min."]}}